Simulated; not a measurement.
{"formula": "EuZnIO6", "space_group": "P312", "property": "effective masses", "method": {"name": "r²SCAN without spin–orbit coupling or phonons, as the bare bands' conductivity masses, averaged over each edge's carriers at 300 K", "program": "The DFT code and BoltzTraP2 26.3.1"}, "notes": ["A carrier's mass is the harmonic mean over directions.", "The distance to the next band is the least at one k-point, among the states within 0.1 eV of the edge.", "The masses are averaged over magnetic domains.", "A density-of-states mass is that of one band with both spins which would hold as many carriers.", "Spin–orbit coupling on its heavy atoms can change the masses markedly.", "The moments are held in their order, which a real crystal may have lost at 300 K. Another order, even of nearly the same energy, can halve or double a heavy mass.", "Coordinates of k are in the reciprocal axes of the conventional cell.", "The remaining notes are on the crystal's structure and ground state.", "r²SCAN puts Eu's filled 4f levels too high, which narrows the gap of a compound of divalent Eu or closes it, and its volume can be 5% too small. It also binds trivalent Eu too weakly, by about 0.6 eV for each Eu atom beyond its usual error, in our test against measurement.", "Beside the open 4f shell of trivalent Ce, Eu or Yb, the gap in r²SCAN usually opens at the 4f levels, and was 4 to 8 times too narrow in our tests on five oxides.", "r²SCAN can choose the wrong magnetic order, or give one to a crystal that really has none."], "caution": "Some of these results are doubtful; see the notes after them.", "values": {"electron_mass_mₑ": 7.7, "electron_masses_by_direction_mₑ": {"in the ab plane": 8.8, "along c": 6.2}, "electron_density_of_states_mass_mₑ": 7.4, "effective_density_of_conduction_states_at_300_K_per_cm3": 5.1e+20, "conduction_bottom_at": "near k = (0.39, −0.2, 0.24)", "distance_to_the_next_conduction_band_of_its_spin_eV": 2.8, "distance_to_the_conduction_bottom_of_the_other_spin_eV": 2.68, "hole_mass_mₑ": 3.2, "hole_masses_by_direction_mₑ": {"in the ab plane": 2.8, "along c": 4.6}, "hole_density_of_states_mass_mₑ": 3.4, "effective_density_of_valence_states_at_300_K_per_cm3": 1.6e+20, "valence_top_at": "near k = (0.37, 0.25, 0.22)", "distance_to_the_next_valence_band_of_its_spin_eV": 0.08, "distance_to_the_valence_top_of_the_other_spin_eV": 0.19}, "structure": {"cell": {"a": 5.205, "c": 4.961}, "sites": [["Eu", "1a", 0, 0, 0], ["Zn", "1d", "1/3", "2/3", 0.5], ["I", "1f", "2/3", "1/3", 0.5], ["O", "6l", 0.377, 0.0291, 0.716]], "relaxed_in": "r²SCAN", "starting_structure": "a guess, made by putting other elements into another crystal's structure, and relaxing or resizing it with learned potentials"}, "ground_state": {"method": "r²SCAN", "program": "dft", "energy_above_hull_meV_per_atom": 0, "magnetic_order": "ferromagnetic"}, "notes_on_the_results": {"notes": ["The gap of these bands, 0.23 eV, is well under HSE06's, 2.68, so their edges may be other states than the real ones, or have other shapes.", "The remaining notes are on the crystal's structure and ground state.", "Its Eu has a moment of about 6 μB, which marks it as trivalent, or nearly so. The real trivalent ion has no moment in its ground state, since its orbital moment, which is left out here, cancels its spin. r²SCAN also puts its one empty majority-spin 4f level at or just above the Fermi level, which closes any real gap or makes it far too narrow.", "A distortion to a lower symmetry strains the crystal by up to 0.6% and shifts atoms by up to 0.01 Å, which is averaged out in the structure that is given."], "on_the_method": {"known_error": "We have no test on magnets or on bands as narrow as its electrons' and holes', whose masses depend strongly on the functional, and whose real carriers often hop as small polarons."}}, "run_times": {"this_property": ["r²SCAN single point with band energies, 6 runs (9 atoms, 320 k-points, spin-polarised): from 10 s (bands at 2 k-points) to 51 s (bands at 286 k-points) on 16 vCPUs, summing to 2.6 min.", "BoltzTraP2, band interpolation and Boltzmann transport (9 atoms, 7 bands, 489 irreducible k-points): 13 s on 4 vCPUs (AMD EPYC).", "Together these used 43 vCPU-minutes."]}}